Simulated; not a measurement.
{"formula": "Ce2SiS5", "space_group": "P2_1/c", "property": "Bader charges", "method": {"name": "r²SCAN, with Bader's analysis of the density", "program": "our DFT code", "known_error": "In our tests on over 100 crystals, our DFT code's and VASP's mean charges of an element differed by 0.01 e in the median, and by about 0.3 e at most, in perchlorates, where our DFT code's match a calculation with all the electrons."}, "notes": ["Sites are numbered by element in the order of the structure's list, and are given only where an element's atoms differ by 0.05 e or more.", "A Bader charge is not an oxidation state: in a salt it's usually smaller, and in an alloy it also counts how the atoms share the space.", "Our own script averages the atoms' charges, and gives any maximum of the density on a bond between two like atoms of a non-metal or metalloid to those atoms.", "The remaining notes are on the crystal's structure and ground state.", "r²SCAN leaves the 4f electron of trivalent Ce at the Fermi level, which can make an insulator a metal. A partly filled 4f shell has several states in r²SCAN, and a calculation can end in one that is up to 0.1 eV per atom above the lowest.", "Beside the open 4f shell of trivalent Ce, Eu or Yb, the gap in r²SCAN usually opens at the 4f levels, and was 4 to 8 times too narrow in our tests on five oxides.", "r²SCAN can choose the wrong magnetic order, or give one to a crystal that really has none."], "caution": "Some of these results are doubtful; see the notes after them.", "structure": {"cell": {"a": 7.574, "b": 12.602, "c": 7.874, "beta": 101.55}, "sites": [["Ce", "4e", 0.1657, 0.166, 0.1331], ["Ce", "4e", 0.2389, 0.5942, 0.0449], ["Si", "4e", 0.3295, 0.6166, 0.5966], ["S", "4e", 0.128, 0.7026, 0.6961], ["S", "4e", 0.1372, 0.1204, 0.497], ["S", "4e", 0.1745, 0.5304, 0.3871], ["S", "4e", 0.4205, 0.4979, 0.7816], ["S", "4e", 0.474, 0.2264, 0.9464]], "relaxed_in": "r²SCAN", "starting_structure": "a measured one from the Crystallography Open Database"}, "values": {"mean_charges_e": null}, "ground_state": {"method": "r²SCAN", "program": "our DFT code", "energy_above_hull_meV_per_atom": 0, "magnetic_order": "ferrimagnetic", "kind_of_order_is_decided_in_this_method": false}, "notes_on_the_results": {"notes": ["A run for this analysis departs from the ground state's: a moment differs by 2.00 μB. So one of the two isn't converged, or they are in different states. For that reason its figures, which follow, don't count as the crystal's values.", "Bader charges, in e, as each element's mean: Ce +1.93, Si +2.71 and S −1.31.", "Where an element's atoms differ, their charges by site are: S1 −1.37, S2 −1.18, S3 −1.33, S4 −1.34 and S5 −1.35.", "The atoms' regions have mean volumes, in Å³, of: Ce 20.1, Si 5.6 and S 27.7.", "The remaining notes are on the crystal's structure and ground state.", "Learned potentials relaxed some other structures of this formula and put them higher, and DFT didn't calculate them, so one may still be lower.", "The magnetic order is undecided, since the lowest states are too close to rank with confidence."]}, "run_times": {"this_property": ["Our DFT code, r²SCAN single point with Bader charges, with its SCF unconverged (32 atoms, 72 k-points, spin-polarised): 20 min on 16 vCPUs (AMD EPYC).", "Our DFT code, r²SCAN single point with Bader charges (32 atoms, 72 k-points, spin-polarised): 54 min on 32 vCPUs (AMD EPYC).", "Together these used 34 vCPU-hours."]}}